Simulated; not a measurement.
{"formula": "NaSb", "space_group": "P2_1/c", "property": "relaxed structure and ground state", "method": {"name": "r²SCAN-L", "program": "VASP 6.6.1", "in_general": "The crystal is relaxed with density functional theory in VASP, a plane-wave PAW code, using r²SCAN-L, a meta-GGA functional that takes the density's Laplacian in place of the orbitals' kinetic energy, with spin. DFT starts from a learned potential's guess (PET-MAD or PET-OMat) where that lies near the starting structure, and from the starting structure too where the guess goes far. A few collinear magnetic orders are tried wherever a moment survives, and the relaxation keeps the starting symmetry unless such an order lowers it. All this is at 0 K, for perfectly ordered crystals, without zero-point energy, spin–orbit coupling, a Hubbard U or long-range dispersion forces. VASP gives the energies, forces and stresses, and our own optimiser moves the atoms and the cell, with the stress corrected for the finite cutoff. With moments it converges badly in VASP at these settings. In our tests on 16 small magnets a tenth of its runs failed, and only four crystals had a result after four or more hours on 16 CPUs. Four elements that it doesn't take here converged in it to energies that seem too low by over 0.1 eV per atom, and a compound could do the same.", "caveats": ["In our tests this functional took one or more elements, which it isn't run on, to energies that seem too low by over 0.1 eV per atom. A compound could do the same."]}, "structure": {"cell": {"a": 6.726, "b": 6.283, "c": 12.327, "beta": 117.1}, "sites": [["Na", "4e", 0.2309, 0.0962, 0.3252], ["Na", "4e", 0.2324, 0.6644, 0.5427], ["Sb", "4e", 0.2897, 0.1638, 0.6021], ["Sb", "4e", 0.3039, 0.5936, 0.2978]], "relaxed_in": "r²SCAN-L", "starting_structure": "a measured one from the Crystallography Open Database", "before_relaxation": {"space_group": "P2_1/c", "cell": {"a": 6.8, "b": 6.34, "c": 12.48, "beta": 117.6}, "sites": [["Na", "4e", 0.2108, 0.1108, 0.3251], ["Na", "4e", 0.2179, 0.6725, 0.5409], ["Sb", "4e", 0.2932, 0.1599, 0.6051], ["Sb", "4e", 0.3076, 0.6006, 0.2954]]}}, "values": {"volume_Å3_per_atom": 28.98, "density_g_per_cm3": 4.15, "formation_energy_eV_per_atom": -0.439, "band_gap_eV": 0.64, "least_direct_gap_eV": 0.83, "magnetic_order": "none"}, "measured": ["Measured at an unlisted temperature: a = 6.800 Å, b = 6.340 Å, c = 12.480 Å and β = 117.60° (Wyckoff, Crystal Structures, volume 1, 1963; COD 9008950). The relaxed volume is 2.7% smaller. In the measured cell, the relaxed fractional coordinates put every atom within 0.17 Å of its measured place."], "notes_on_the_results": {"notes": ["Relaxed NaSb: space group P2_1/c, 16 atoms in the primitive cell, 28.98 Å³ per atom, 4.15 g/cm³", "Neighbours: Na1 has 6 Sb at 3.20 to 3.35 Å and 3 Na (1 at 3.55, 1 at 3.81 and 1 at 3.85 Å). Na2 has 6 Sb at 3.20 to 3.32 Å and 4 Na at 3.49 to 3.85 Å. Sb1 has 2 Sb at 2.87 Å (106° apart) and 6 Na at 3.20 to 3.35 Å. Sb2 has 2 Sb at 2.87 Å (109° apart) and 6 Na at 3.20 to 3.32 Å.", "DFT ends in this structure both from the starting structure and from a learned potential's guess.", "Formation energy: −0.439 eV per atom, from bcc Na (space group Im-3m) and rhombohedral Sb (space group R-3m).", "Magnetism: no moments survive from a start with parallel spins.", "Band gap (r²SCAN-L): 0.64 eV, indirect, from a point near k = (0.5, 0.4, 0) to a point near k = (0.26, 0, −0.05). The least direct gap is 0.83 eV, at a point near k = (0.5, 0.4, 0). Here k is in the reciprocal axes of the conventional cell."]}, "run_times": {"this_calculation": ["VASP, r²SCAN-L single point, 3 runs (16 atoms): from 7.3 min (12 k-points, spin-polarised, light settings) to 26 min (48 k-points) on 16 vCPUs (AMD EPYC), summing to 56 min.", "The learned potential PET-OMat, finite-difference Hessian to precondition DFT's relaxation, 2 runs (16 atoms): 11 s each on 4 vCPUs (AMD EPYC).", "VASP, r²SCAN-L relaxation, 2 runs (16 atoms): 2.3 h (12 k-points, 23 steps) and 2.5 h (24 k-points, 8 steps) on 16 vCPUs.", "VASP, r²SCAN-L single point with band energies (16 atoms, 48 k-points, bands at 218 k-points): 87 min on 16 vCPUs (AMD EPYC).", "Together these used 116 vCPU-hours."]}}